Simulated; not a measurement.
{"formula": "C22H36F8I2N2O2", "space_group": "P-1", "property": "band gap", "method": {"name": "HSE06, without phonons or spin–orbit coupling, but for the values that name the coupling", "program": "dft"}, "notes": ["That is with the moments along c, and is only an estimate, since a magnet's band edges may be other states in the two methods.", "Coordinates of k are in the reciprocal axes of the conventional cell.", "The remaining notes are on the crystal's structure and ground state.", "r²SCAN+rVV10 can choose the wrong magnetic order, or give one to a crystal that really has none."], "caution": "The crystal's structure or ground state is in some doubt; see the notes after the results.", "structure": {"cell": {"a": 5.594, "b": 10.91, "c": 12.157, "alpha": 67.31, "beta": 87.15, "gamma": 90.08}, "sites": [["C", "2i", 0.0608, 0.4312, 0.022], ["C", "2i", 0.1117, 0.3708, 0.1566], ["C", "2i", 0.0983, 0.3451, 0.6302], ["C", "2i", 0.2287, 0.0941, 0.8583], ["C", "2i", 0.249, 0.3411, 0.732], ["C", "2i", 0.2592, 0.093, 0.5739], ["C", "2i", 0.2612, 0.3396, 0.5286], ["C", "2i", 0.3796, 0.7633, 0.5268], ["C", "2i", 0.3913, 0.2135, 0.7832], ["C", "2i", 0.411, 0.2141, 0.5646], ["C", "2i", 0.4141, 0.7686, 0.1405], ["H", "2i", 0.0314, 0.7376, 0.3395], ["H", "2i", -0.005, 0.4361, 0.5997], ["H", "2i", 0.0716, 0.0855, 0.8119], ["H", "2i", 0.0938, 0.0832, 0.6281], ["H", "2i", 0.1375, 0.3485, 0.8054], ["H", "2i", 0.1598, 0.3432, 0.4527], ["H", "2i", 0.1675, 0.1055, 0.9406], ["H", "2i", 0.2125, 0.1036, 0.4845], ["H", "2i", 0.2646, 0.6811, 0.5293], ["H", "2i", 0.2722, 0.8517, 0.5067], ["H", "2i", 0.2894, 0.6883, 0.194], ["H", "2i", 0.3145, 0.8593, 0.1003], ["H", "2i", 0.3291, 0.0025, 0.8821], ["H", "2i", 0.3612, 0.0026, 0.6125], ["H", "2i", 0.374, 0.4267, 0.7009], ["H", "2i", 0.3824, 0.4267, 0.4958], ["H", "2i", 0.45, 0.7375, 0.6149], ["H", "2i", 0.4976, 0.7427, 0.0696], ["O", "2i", 0.3206, 0.8992, 0.2884], ["N", "2i", 0.4875, 0.8146, 0.3167], ["I", "2i", 0.244, 0.17, 0.2061], ["F", "2i", 0.0832, 0.654, 0.0015], ["F", "2i", 0.0902, 0.6326, 0.7772], ["F", "2i", 0.2729, 0.4487, 0.1792], ["F", "2i", 0.2725, 0.4442, 0.9601]], "relaxed_in": "r²SCAN+rVV10", "starting_structure": "a measured one from the Crystallography Open Database"}, "values": {"band_gap_eV": 3.05, "gap_type": "indirect", "valence_top_at": "zone-boundary point k = (0, 0.5, 0)", "conduction_bottom_at": "zone-boundary point k = (0.5, 0, 0.5)", "least_direct_gap_eV": 3.08, "least_direct_gap_at": "zone-boundary point k = (0.5, 0, 0.5)", "band_gap_with_spin_orbit_eV": 3.05, "sizes_of_the_largest_moments_within_atomic_spheres_μB": {"N": 0.25, "O": 0.23}}, "ground_state": {"method": "r²SCAN+rVV10", "program": "dft", "energy_above_hull_meV_per_atom": 262, "band_gap_eV": 1.8, "band_gap_with_spin_orbit_eV": 1.81, "magnetic_order": "antiferromagnetic", "kind_of_order_is_decided_in_this_method": false}, "notes_on_the_results": {"notes": ["Spin–orbit coupling doesn't change the gap in r²SCAN+rVV10 on this structure, and so is taken not to change HSE06's.", "The remaining notes are on the crystal's structure and ground state.", "Its volume ends 5% smaller than in the measured structure from which it began. The calculation leaves out thermal and zero-point expansion.", "The magnetic order is undecided, since the lowest states are too close to rank with confidence.", "The gap depends on the order: in r²SCAN+rVV10 and on the same k-points, another state, with a net moment of 1.0 μB per formula unit, has a gap that is 0.12 eV narrower."]}, "run_times": {"this_property": ["HSE06 single point with band energies (72 atoms, 12 k-points, bands at 4 k-points, spin-polarised): 2.9 min on 32 vCPUs (Intel Xeon)."]}}